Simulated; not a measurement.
{"formula": "Ba3(BO3)P", "space_group": "P6_3/mmc", "property": "point defect", "of": {"defect": "Gd on Ba's site", "site": ["Ba", "2b", 0, 0, 0.25]}, "method": {"name": "r²SCAN supercell at one k-point, searched from several starting structures in PBEsol, relaxed in VASP, given its energies by single points in our DFT code, corrected for its size, and set against HSE06's band edges, with the 4f electrons of Gd held in the core, as many as Gd³⁺ has, but only in VASP", "program": "VASP 6.6.1 for the supercells' structures, with our DFT code for their energies, our DFT code for the band edges and the permittivity, and pydefect 0.10.1 for the correction", "known_error": "This sort of defect wasn't checked systematically, but donors' levels deeper than 0.1 eV were 0.4 eV from measured ones on average, and anion vacancies' 0.6 eV; any level at which the 4f shell of Gd gains or loses an electron is missing, and so is any charge that needs one; formation energies were 0.5 eV off for Schottky and Frenkel pairs, nearly all in halides, and a like calculation of neutral oxygen vacancies was 0.8 eV off. All those tests but the oxygen vacancies' had VASP's energies for the supercells, and not our DFT code's. The cells weren't relaxed again in our DFT code, which would usually change the energies only slightly."}, "notes": ["Charges from +1 to −1 were calculated, in a supercell of 48 atoms whose images lie 9.6 Å apart. There, at one mean-value k-point, away from Γ, VASP relaxed twelve defect structures with PBEsol, and then, with r²SCAN, the best at each charge that the defect held. A relaxation stops, often at its first step in the second functional, once it is predicted to gain under 4 meV more in the first or 8 meV in the second, and that gain is counted. One that runs out of steps may have up to 50 meV left. The size correction (after Kumagai and Oba) uses a static permittivity of 14.5 to 15.4 by axis. Of two sites it is on the one that is lowest at a charge of +1, by 0.50 eV in PBEsol. Its other charges were started only there, and on another site its levels may differ.", "Only the nearest neighbours are listed, so longer bonds may be left out.", "The remaining notes are on the crystal's structure and ground state.", "The gap in r²SCAN is typically 20 to 30% too narrow, by our tests."], "structure": {"cell": {"a": 5.515, "c": 13.615}, "sites": [["Ba", "2b", 0, 0, 0.25], ["Ba", "4f", "1/3", "2/3", 0.5989], ["B", "2c", "1/3", "2/3", 0.25], ["P", "2a", 0, 0, 0], ["O", "6h", 0.4785, 0.957, 0.25]], "relaxed_in": "r²SCAN", "starting_structure": "a measured one from the Crystallography Open Database"}, "values": {"host_band_gap_eV": 2.27, "stable_charges": [1, 0], "further_charges_may_be_stable": true, "transition_levels": [{"charges": "+1/0", "above_valence_band_eV": 2.21, "below_conduction_band_eV": 0.06, "kind": "shallow donor"}], "formation_energy_with_fermi_level_at_valence_band_top_eV": {"+1": -0.45, "0": 1.77}, "formation_energy_with_fermi_level_in_mid_gap_eV": 0.69, "growth_for_these_energies": {"favours_the_defect": "most", "chemical_potentials_from_elements_at_0_K_eV": {"Gd": -2.13, "Ba": -1.28}, "in_equilibrium_with": ["solid Ba₃(BO₃)₂ from our own calculations", "solid BaB₆ from the Materials Project", "solid Gd₂O₃ from the Materials Project", "solid GdP from the Materials Project"]}}, "ground_state": {"method": "r²SCAN", "program": "our DFT code", "energy_above_hull_meV_per_atom": 0, "magnetic_order": "none"}, "notes_on_the_results": {"notes": ["Aligned by the mean electrostatic potential, HSE06's valence-band top lies 0.34 eV below r²SCAN's, and its conduction-band bottom 0.21 eV above r²SCAN's, whose gap is 1.73 eV with the supercell's settings. Unless it is said below, a deep level stays put while those edges move, so its depth changes by that edge's shift.", "The formation energies and levels are from single points in our DFT code with r²SCAN, at the same k-point, on the structures that VASP relaxed: the perfect cell's and the defect's at a charge of +1. The elements' energies are our DFT code's too, as the chemical potentials are. The structures, the spins, the orbitals that decide which states count and the band masses are VASP's. So are r²SCAN's own gap and band edges above. In our DFT code, Gd's seven 4f electrons are in the valence, with their spins parallel to any others.", "The level (+1/0) is shallow: no deeper state of its electron was found by a search that began in PBEsol, and a hydrogen-like model with a calculated band mass of 0.92 free-electron masses binds it by roughly 0.057 eV.", "At a charge of +1, it has 6 O at 2.56 Å, 3 B at 3.02 Å and 2 P at 3.04 to 3.22 Å, where Ba had 6 O at 2.76 Å, 3 B at 3.18 Å and 2 P at 3.40 Å.", "In VASP the 4f electrons of Gd are held in the core, so any band edge, level or trapping that they would bring is left out. At a charge of −1 the extra electrons spread widely from each of the search's usual starting structures that settled in PBEsol, whose conduction band lies too low. So four distorted starting structures were relaxed again at a k-point where that band lies 0.16 eV higher. None gave a settled structure with those electrons localised in the gap. A DX centre isn't ruled out.", "O₂ is taken as no richer than at 1000 K and 1 bar, and all else is at 0 K. With the Fermi level less than 0.45 eV above the valence-band top its energy is below zero, so it would form until it had pushed the Fermi level back."]}, "run_times": {"this_property": ["Our DFT code, r²SCAN single point, 3 runs: from 7 s (16 atoms, 32 k-points) to 90 s (48 atoms, 1 k-point, spin-polarised, charged cell) on 4 vCPUs, summing to 2.1 min.", "Our DFT code, HSE06 single point with band energies (16 atoms, 32 k-points, bands at 1 k-point): 40 s on 16 vCPUs (AMD EPYC).", "Our DFT code, r²SCAN single point with band energies (16 atoms, 81 k-points, bands at 4 k-points): 11 s on 4 vCPUs (AMD EPYC).", "Our DFT code, r²SCAN DFPT Γ-point phonons, permittivity and Born charges with their ground state (16 atoms, 50 k-points, further k-points of its own for the field's response): 51 s on 16 vCPUs (AMD EPYC).", "pydefect, finite-size charge corrections, 14 runs: 2 to 3 s each on 4 vCPUs, summing to 30 s.", "Its runs, timed or not, include those on the perfect crystal, and any on an element, but not those behind its hull of competing phases."]}}